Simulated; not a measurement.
{"formula": "TlMnSbCl6", "space_group": "P312", "property": "refractive index and optical absorption", "method": {"name": "r²SCAN+U+rVV10 by independent particles, moved to HSE06's gap, without excitons, local fields, phonons or spin–orbit coupling", "program": "dft", "known_error": "We have no test on magnets, and in our tests on 54 other crystals with direct gaps over 1.2 eV, it missed the refractive index measured below the gap by 3% on average."}, "notes": ["Spin–orbit coupling, which is left out, narrows the band gap by an estimated 0.25 eV, and may move the onsets by as much.", "The onsets share the error of HSE06's gap. In our tests on 44 magnetic insulators of 3d metals, HSE06 missed the measured gap, mostly an edge of absorption, by 0.7 eV on average, and was usually too wide.", "The remaining notes are on the crystal's structure and ground state.", "In our tests on five chlorides and bromides, the gap in r²SCAN with a U was up to 1.5 eV too narrow.", "With spin–orbit coupling a gap in r²SCAN+U+rVV10 is usually too narrow, so it needn't be nearer the real one than the gap without.", "r²SCAN+U+rVV10 can choose the wrong magnetic order, or give one to a crystal that really has none."], "structure": {"cell": {"a": 6.774, "c": 6.724}, "sites": [["Tl", "1a", 0, 0, 0], ["Mn", "1d", "1/3", "2/3", 0.5], ["Sb", "1f", "2/3", "1/3", 0.5], ["Cl", "6l", 0.0131, 0.3805, 0.7218]], "relaxed_in": "r²SCAN+U+rVV10 (U = 1.7 eV on Mn)", "starting_structure": "a calculated one from the Alexandria database"}, "values": {"refractive_index_at_long_wavelengths": 2.0, "electronic_permittivity": 3.99, "refractive_index_at_589_nm": 2.08, "refractive_index_at_589_nm_by_polarisation": {"across c": 2.09, "along c": 2.06}, "birefringence_at_long_wavelengths": 0.023, "birefringence_at_589_nm": 0.026, "abbe_number": 16, "onset_of_direct_absorption_at_1_per_μm_eV": 3.95, "onset_above_band_gap_eV": 0.14, "onset_of_direct_absorption_at_10_per_μm_eV": 4.07, "direct_absorption_at_589_nm_per_μm": 0, "efficiency_of_an_ideal_solar_cell_0.5_μm_thick_by_direct_absorption_percent": 0.0}, "ground_state": {"method": "r²SCAN+U+rVV10", "program": "dft", "energy_above_hull_meV_per_atom": 52, "magnetic_order": "antiferromagnetic"}, "notes_on_the_results": {"notes": ["Every transition is moved up by 0.50 eV, which makes the least direct gap 3.92 eV, as in HSE06. The band gap in HSE06 is 3.81 eV, and without phonons nothing is absorbed between the two.", "The transition across r²SCAN+U+rVV10's least direct gap is allowed: its Kane energy 2|p|²/m is 1.31 eV, as a mean over polarisations (0.00 across c and 3.9 along c).", "Some polarisation reaches 1 per μm at 3.92 eV, and at 4.01 eV all of them do, a spread of 0.09 eV. By axis, it is first reached at 4.01 eV across c and 3.92 eV along c.", "Up to 11 eV, the mean ε₂, smoothed by 0.1 eV, has peaks of 7.1 at 4.6 eV and 6.2 at 6.6 eV.", "In a magnet one shift for all transitions is crude, and those within an ion's own shell, which colour many such crystals, are missing. If p, d or f levels of Tl and Sb form a band edge, spin–orbit coupling mixes them, which can shrink the spread between polarisations."]}, "run_times": {"this_property": ["HSE06 single point with band energies (18 atoms, 12 k-points, bands at 6 k-points, spin-polarised): 93 s on 16 vCPUs (Intel Xeon).", "r²SCAN+U+rVV10 single point with independent-particle optics (18 atoms, 96 k-points, 189 bands, k·p interpolation between the k-points, spin-polarised): 4.9 min on 16 vCPUs (Intel Xeon).", "r²SCAN+U+rVV10 single point with independent-particle optics (18 atoms, 96 k-points, 1 k-point for the optics, 50 empty bands, spin-polarised): 1.8 min on 16 vCPUs (Intel Xeon).", "Together these used 2.2 vCPU-hours."]}}